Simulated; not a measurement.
{"formula": "Sr3Co2O6", "space_group": "C2/c", "property": "Bader charges", "method": {"name": "r²SCAN+U (U = 2.3 eV on Co), with Bader's analysis of the density", "program": "our DFT code", "known_error": "In our tests on over 100 crystals, our DFT code's and VASP's mean charges of an element differed by 0.01 e in the median, and by about 0.3 e at most, in perchlorates, where our DFT code's match a calculation with all the electrons."}, "notes": ["Sites are numbered by element in the order of the structure's list, and are given only where an element's atoms differ by 0.05 e or more.", "A Bader charge is not an oxidation state: in a salt it's usually smaller, and in an alloy it also counts how the atoms share the space.", "Our own script averages the atoms' charges, and gives any maximum of the density on a bond between two like atoms of a non-metal or metalloid to those atoms.", "The remaining notes are on the crystal's structure and ground state.", "In our tests on oxides, the gap in r²SCAN with a U missed measured ones by 0.5 eV on average, and was about as often too wide as too narrow.", "r²SCAN+U can choose the wrong magnetic order, or give one to a crystal that really has none.", "With a U, an order of the d orbitals can distort a crystal far more than it really does."], "values": {"mean_charges_e": {"Sr": 1.58, "Co": 1.51, "O": -1.29}, "charges_of_unlike_sites_e": {"Co1": 1.42, "Co2": 1.59}, "mean_basin_volumes_Å3": {"Sr": 15.5, "Co": 8.2, "O": 12.7}}, "structure": {"cell": {"a": 9.001, "b": 9.531, "c": 6.512, "beta": 95.2}, "sites": [["Sr", "4e", 0, 0.1171, 0.25], ["Sr", "8f", 0.1872, 0.4331, 0.3802], ["Co", "4c", 0.25, 0.25, 0], ["Co", "4e", 0, 0.7448, 0.25], ["O", "8f", 0.0609, 0.3431, 0.0254], ["O", "8f", 0.1255, 0.0937, 0.9061], ["O", "8f", 0.2225, 0.3124, 0.7173]], "relaxed_in": "r²SCAN+U (U = 2.3 eV on Co)", "starting_structure": "a calculated one from the Materials Project"}, "ground_state": {"method": "r²SCAN+U", "program": "our DFT code", "energy_above_hull_meV_per_atom": 0, "magnetic_order": "antiferromagnetic", "kind_of_order_is_decided_in_this_method": false}, "notes_on_the_results": {"notes": ["The remaining notes are on the crystal's structure and ground state.", "The crystal's relaxation began in space group R-3c with 22 atoms in the primitive cell, and didn't keep that symmetry."]}, "run_times": {"this_property": ["Our DFT code, r²SCAN+U single point with Bader charges (44 atoms, 72 k-points, spin-polarised): 96 s on 16 vCPUs (AMD EPYC)."]}}